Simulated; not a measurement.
{"formula": "C10H8Br2CdCl2N2", "space_group": "P2_1/c", "property": "orbital make-up of the electronic states", "method": {"name": "r²SCAN+rVV10, with Löwdin's projections of the states", "program": "our DFT code", "known_error": "In our tests on 61 crystals, our DFT code and VASP agreed within 0.05 eV on a centre and 1 point on a share nine times in ten, but another choice of orbitals often changes a share by 10 to 60% of itself, and typically moves a centre by 0.1 eV, or by 0.3 for an early metal's d and 0.7 for a metal's p."}, "notes": ["Our DFT code projects the states on free atoms' orbitals, made orthogonal by Löwdin's method, and our own script averages over energy, so counts and shares are approximate.", "A shell's centre is the mean energy of the middle 80% of its filled states, over all its element's atoms, and its marks are the means around their 10% and 90% points. Its count includes its share of the bonds, so a formally empty shell has one too.", "What a shell has below the lowest energy that is counted, as in the 2s bands of N, O and F, is left out, so its count can be short.", "In our tests against measurement (in arXiv:1505.05245 and arXiv:2007.11150), r²SCAN put the d states of Zn and Cd 1.6 to 3.2 eV too high.", "Energies are from the valence-band top, and states are counted down to −12 eV, or −17 for Cd 4d. A shell may have gaps between its marks, so its centre is a mean and needn't be a level. Weight in a distant band can pull a mark far out, and the centre too.", "The shares of the highest filled and the lowest empty state are means over any states that are degenerate with them. Those within 0.3 eV can differ, since a flatter band nearby can outweigh that state.", "The rest of the states lies in shells that aren't named, such as most elements' outer s, or in no orbital, as between the atoms. Most metals' empty p shells aren't projected on, so their neighbours' counts and shares take in part of that weight.", "These states are calculated without spin–orbit coupling, which would split Br 4p.", "The remaining notes are on the crystal's structure and ground state.", "The gap in r²SCAN+rVV10 is typically 20 to 30% too narrow, by our tests."], "structure": {"cell": {"a": 3.807, "b": 14.414, "c": 11.697, "beta": 89.98}, "sites": [["N", "4e", 0.0085, 0.159, 0.952], ["H", "4e", 0.0126, 0.0813, 0.3692], ["H", "4e", 0.2404, 0.6997, 0.2616], ["H", "4e", 0.2336, 0.6333, 0.7019], ["H", "4e", 0.2495, 0.1964, 0.1032], ["Cd", "2a", 0, 0, 0], ["C", "4e", 0.0108, 0.154, 0.3925], ["C", "4e", 0.1276, 0.7205, 0.1806], ["C", "4e", 0.1248, 0.687, 0.6479], ["C", "4e", 0.1416, 0.2222, 0.0236], ["C", "4e", 0.1442, 0.1842, 0.4964], ["Br", "4e", 0.324, 0.0992, 0.6046], ["Cl", "4e", 0.5009, 0.5311, 0.3461]], "relaxed_in": "r²SCAN+rVV10", "starting_structure": "a measured one from the Crystallography Open Database"}, "values": {"filled_shells": {"N 2p": {"electrons_per_atom": 3.6, "centre_eV": -3.89, "lower_mark_eV": -9.0, "upper_mark_eV": -0.7}, "H 1s": {"electrons_per_atom": 0.7, "centre_eV": -5.61, "lower_mark_eV": -9.7, "upper_mark_eV": -2.9}, "Cd 4d": {"electrons_per_atom": 10.0, "centre_eV": -6.21, "lower_mark_eV": -6.5, "upper_mark_eV": -5.3}, "C 2p": {"electrons_per_atom": 2.8, "centre_eV": -4.67, "lower_mark_eV": -9.5, "upper_mark_eV": -0.8}, "Br 4p": {"electrons_per_atom": 5.0, "centre_eV": -1.86, "lower_mark_eV": -5.1, "upper_mark_eV": -0.2}, "Cl 3p": {"electrons_per_atom": 5.7, "centre_eV": -1.06, "lower_mark_eV": -2.7, "upper_mark_eV": -0.3}}, "shares_within_0.3_eV_of_the_valence_band_top_percent": {"C 2p": 33, "Br 4p": 31, "Cl 3p": 23, "N 2p": 7, "Cd 4d": 2, "H 1s": 1, "the rest": 2}, "shares_within_0.3_eV_of_the_conduction_band_bottom_percent": {"C 2p": 67, "N 2p": 26, "Br 4p": 1, "the rest": 6}, "shares_of_the_highest_filled_state_percent": {"Cl 3p": 72, "Br 4p": 11, "C 2p": 7, "Cd 4d": 5, "N 2p": 3, "the rest": 1}, "shares_of_the_lowest_empty_state_percent": {"C 2p": 67, "N 2p": 26, "the rest": 7}}, "ground_state": {"method": "r²SCAN+rVV10", "program": "our DFT code", "energy_above_hull_meV_per_atom": 303, "magnetic_order": "none"}, "run_times": {"this_property": ["Our DFT code, r²SCAN+rVV10 single point with density of states (50 atoms, 63 k-points, 300-point k-mesh for the density of states): 1.7 min on 16 vCPUs (AMD EPYC)."]}}